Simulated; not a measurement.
{"formula": "CaPd9Sn2", "space_group": "P4/mmm", "property": "plasma frequency and Fermi velocity", "method": {"name": "r²SCAN", "program": "The DFT code and BoltzTraP2 26.3.1", "known_error": "In our tests on 28 metals, its plasma frequencies missed the measured ones by 13% in the median and were mostly too high, most of all in the magnets Fe and FeSn, at 1.7 and 2.6 times the measured."}, "notes": ["BoltzTraP2 interpolated the bands from 270 irreducible k-points. The sums over the Fermi surface are at 300 K, without spin–orbit coupling. The plasma frequency is Drude's, unscreened. All electrons are taken to have one mean free path λ, which isn't calculated. Correlations that make electrons heavier are left out."], "structure": {"cell": {"a": 4.05, "c": 11.997}, "sites": [["Ca", "1a", 0, 0, 0], ["Pd", "1c", 0.5, 0.5, 0], ["Pd", "2e", 0, 0.5, 0.5], ["Pd", "2h", 0.5, 0.5, 0.337], ["Pd", "4i", 0, 0.5, 0.1763], ["Sn", "2g", 0, 0, 0.3351]], "relaxed_in": "r²SCAN", "starting_structure": "a calculated one from the Alexandria database"}, "values": {"plasma_frequency_eV": 2.86, "rms_fermi_velocity_1e5_m_per_s": 3.2, "resistivity_times_mean_free_path_1e-16_ohm_m2": 22.3, "lowest_plasma_frequency_eV": 2.61, "highest_plasma_frequency_eV": 2.98, "resistivity_times_mean_free_path_along_best_axis_1e-16_ohm_m2": 21.8, "resistivity_times_mean_free_path_along_worst_axis_1e-16_ohm_m2": 23.4}, "ground_state": {"method": "r²SCAN", "program": "dft", "energy_above_hull_meV_per_atom": 21, "magnetic_order": "none"}, "notes_on_the_results": {"notes": ["The plasma frequency is 2.98 eV in the ab plane and 2.61 along c, with a root mean square of 2.86. On their own k-mesh, these sums have 0.50 states per eV and atom at the Fermi level.", "The resistivity times λ is 21.8 × 10⁻¹⁶ Ω m² in the ab plane and 23.4 along c, with a harmonic mean of 22.3."]}, "run_times": {"this_property": ["r²SCAN single point with band energies (12 atoms, 256 k-points, bands at 50 k-points): 22 s on 4 vCPUs (AMD EPYC).", "r²SCAN single point with band energies, 4 runs (12 atoms, 256 k-points): from 15 s (bands at 270 k-points) to 30 s (bands at 320 k-points) on 16 vCPUs (AMD EPYC), summing to 86 s.", "BoltzTraP2, band interpolation and Boltzmann transport, 3 runs (12 atoms): from 4 s (9 bands, 50 irreducible k-points) to 6 s (8 bands, 270 irreducible k-points) on 4 vCPUs (AMD EPYC), summing to 14 s.", "Together these used 25 vCPU-minutes."]}}